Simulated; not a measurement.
{"material": "amorphous Si₅₂Al₂₅B₂₃ oxide", "family": "silicate glasses and oxynitrides", "design": {"base": "Si", "second": "B", "second_percent": 23, "third": "Al", "third_percent": 25, "fourth": null, "fourth_percent": 0, "nitrogen": 0}, "nominal_atomic_percent": {"Al": 9.06, "B": 8.33, "O": 63.77, "Si": 18.84}, "method": "One cell of this glass, which learned potentials quenched from the melt and DFT then relaxed. One cell's values scatter about the glass's. Springs kept the hot anions from pairing. So fast a quench leaves more disorder than a real glass has, and the composition may really crystallise or unmix. VASP then calculated the cells in r²SCAN+rVV10 at one k-point, without spin. A cell counts as relaxed if no force is over 0.15 eV/Å. A learned potential proposes how the ions follow a strain or a field, and directions in which it slides are pinned. That can leave one cell's modulus a fifth too high. The moduli are Voigt's averages, an upper bound. Neighbours are counted within 1.32 times the cation's usual distance to its three nearest anions, and their means are over the cations. The mean bond length averages each kind of bond's median. The formation energy is from the elements' crystals and molecules, whose runs had their own cutoff and k-meshes, with no correction. The electrons' responses are plain r²SCAN's. The spectrum is of independent electrons on a finer mesh, with the empty bands raised by HSE06's shift. Tauc's line is fitted where α is 30,000 to 200,000 per cm, and no gap is given where it ends well below the cells' lowest transitions. The index is at 633 nm, from ε∞ in a finite field, with that spectrum's dispersion.", "check_against_measurements": {"summary": "Against measurements on dense films and bulk glasses of oxides and oxynitrides, this method's mean error, and its root-mean-square error in a change, were: density 1% low and 5% (45 cases); Young's modulus 18% low and 21% (29 cases); index 1% high and 3% (34 cases); dielectric constant κ 3% low and 37% (76 cases); Tauc gap 13% low and 23% (31 cases, and 1 with no value). Over amorphous materials of all sorts, they were 1% high and 2% for 50 bond lengths, and 1% high and 13% for 53 coordination numbers. No formation energy or thermal conductivity was compared.", "properties": {"density": {"bar": "met", "least_change_taken_as_resolved": "12%"}, "Young's modulus": {"bar": "missed, with an error in a change of 21% (23% among films), against a bar of 11% and 64% for predicting no change", "least_change_taken_as_resolved": "26%"}, "refractive index": {"bar": "missed, with an error in a change of 4.1% among films, against a bar of 3.5% and 19% for predicting no change", "least_change_taken_as_resolved": "7%"}, "dielectric constant κ": {"bar": "missed, with an error in a change of 37% (45% among films), against a bar of 15% and 90% for predicting no change", "least_change_taken_as_resolved": "57%"}, "Tauc gap": {"bar": "missed, with an error in a change of 23%, against a bar of 9% and 39% for predicting no change", "least_change_taken_as_resolved": "26%"}, "mean bond length": {"bar": "missed, with an error in a change of 2.7% among films, against a bar of 2% and 22% for predicting no change", "least_change_taken_as_resolved": "4%"}, "mean coordination number": {"bar": "missed, with an error in a change of 13% (15% among films), against a bar of 10% and 69% for predicting no change", "least_change_taken_as_resolved": "17%"}}}, "atoms_in_the_cell": {"Al": 8, "B": 8, "O": 62, "Si": 19}, "density_g_per_cm3": 2.352, "youngs_modulus_gpa": 60.139, "mean_coordination": 3.829, "mean_bond_length_angstrom": 1.618, "formation_energy_ev_per_atom": -2.908, "static_dielectric_constant": 4.621, "refractive_index": 1.513, "tauc_gap_ev": 7.037, "bulk_modulus_gpa": 34.789, "shear_modulus_gpa": 24.812, "electronic_dielectric_constant": 2.264, "hse06_gap_between_levels_at_gamma_ev": 6.064, "failures": [], "structure_from_the_learned_potential": {"cubic_cell_side_angstrom": 10.906, "positions_angstrom": {"Al": [[7.392, 10.126, 2.499], [7.051, 1.067, 6.912], [3.342, 5.266, 10.151], [8.504, 10.288, 8.748], [3.33, 2.883, 8.914], [9.092, 5.817, 2.028], [9.482, 7.276, 9.981], [5.45, 2.514, 5.167]], "B": [[0.573, 2.35, 9.862], [4.135, 7.119, 3.226], [8.514, 1.223, 4.399], [1.02, 1.037, 0.712], [2.951, 1.022, 2.18], [8.723, 3.746, 3.873], [7.969, 4.769, 10.562], [7.469, 8.686, 0.088]], "O": [[10.605, 6.644, 2.047], [1.313, 2.562, 5.246], [10.636, 8.333, 0.102], [7.917, 9.62, 0.915], [2.303, 3.984, 3.261], [9.029, 2.44, 4.194], [1.164, 10.618, 0.341], [2.716, 0.433, 5.673], [3.99, 1.839, 2.437], [4.581, 4.449, 1.725], [6.631, 6.99, 5.245], [2.335, 5.025, 0.646], [0.067, 1.823, 0.118], [4.052, 8.757, 0.987], [6.056, 0.221, 2.268], [9.133, 9.591, 7.324], [1.293, 9.031, 9.132], [4.445, 6.067, 6.62], [4.247, 6.708, 10.174], [6.026, 7.916, 7.598], [6.07, 2.429, 0.945], [9.948, 9.393, 4.876], [1.905, 2.425, 9.71], [8.134, 4.533, 4.872], [8.178, 8.516, 9.759], [5.03, 9.224, 9.61], [3.775, 8.409, 3.564], [6.743, 10.474, 8.041], [1.856, 1.592, 1.605], [8.361, 3.732, 9.79], [5.373, 0.914, 5.99], [6.206, 2.49, 3.63], [4.437, 3.734, 10.143], [2.187, 6.899, 7.768], [2.981, 10.629, 2.53], [6.949, 5.416, 7.177], [9.964, 10.545, 9.666], [8.796, 0.257, 3.304], [0.582, 8.569, 6.689], [0.561, 0.402, 3.913], [2.154, 4.976, 5.858], [3.124, 6.288, 2.885], [10.629, 2.713, 8.865], [0.201, 0.306, 6.443], [7.994, 0.705, 5.494], [3.913, 3.226, 5.263], [9.055, 4.22, 2.668], [8.971, 3.74, 7.264], [5.411, 6.751, 3.076], [6.431, 7.828, 0.334], [1.715, 8.362, 1.904], [7.96, 6.749, 2.844], [3.004, 4.632, 8.418], [6.941, 8.973, 3.647], [8.862, 5.834, 0.049], [4.251, 9.927, 7.264], [6.718, 4.844, 0.176], [10.315, 9.38, 2.345], [10.565, 6.991, 8.683], [3.81, 1.628, 7.878], [8.268, 1.418, 8.312], [6.668, 2.92, 6.435]], "Si": [[2.435, 3.694, 4.858], [10.217, 10.318, 3.616], [9.059, 2.843, 8.604], [6.785, 7.397, 3.681], [5.512, 9.355, 8.093], [5.984, 6.623, 6.64], [7.708, 4.209, 6.397], [2.952, 5.654, 7.088], [0.304, 9.745, 10.196], [5.477, 3.85, 0.529], [0.904, 7.832, 8.074], [5.61, 1.718, 2.348], [4.902, 8.062, 10.732], [3.117, 9.077, 2.245], [10.39, 9.718, 6.393], [3.947, 0.513, 6.721], [1.206, 0.952, 5.335], [0.172, 8.103, 1.718], [3.035, 4.878, 2.104]]}}, "structure_relaxed_by_dft": {"cubic_cell_side_angstrom": 10.888, "positions_angstrom": {"Al": [[7.387, 10.112, 2.5], [7.036, 1.055, 6.899], [3.328, 5.253, 10.122], [8.485, 10.271, 8.737], [3.339, 2.873, 8.889], [9.075, 5.809, 2.01], [9.479, 7.265, 9.958], [5.438, 2.508, 5.16]], "B": [[0.582, 2.357, 9.847], [4.117, 7.101, 3.237], [8.501, 1.228, 4.39], [1.02, 1.051, 0.724], [2.947, 1.025, 2.207], [8.689, 3.739, 3.852], [7.959, 4.763, 10.536], [7.462, 8.662, 0.087]], "O": [[10.593, 6.626, 2.048], [1.31, 2.56, 5.253], [10.625, 8.319, 0.097], [7.906, 9.591, 0.922], [2.285, 3.968, 3.251], [9.029, 2.44, 4.181], [1.17, 10.617, 0.337], [2.705, 0.422, 5.653], [3.994, 1.838, 2.465], [4.561, 4.446, 1.715], [6.638, 6.979, 5.245], [2.313, 5.012, 0.631], [0.07, 1.842, 0.129], [4.072, 8.75, 1.022], [6.043, 0.212, 2.252], [9.117, 9.56, 7.321], [1.293, 9.03, 9.107], [4.444, 6.055, 6.589], [4.221, 6.702, 10.171], [6.013, 7.892, 7.608], [6.061, 2.429, 0.95], [9.92, 9.381, 4.86], [1.916, 2.428, 9.693], [8.091, 4.517, 4.855], [8.174, 8.499, 9.736], [5.01, 9.219, 9.608], [3.748, 8.388, 3.594], [6.723, 10.454, 8.033], [1.859, 1.603, 1.622], [8.35, 3.729, 9.764], [5.365, 0.901, 5.963], [6.221, 2.477, 3.634], [4.434, 3.726, 10.119], [2.205, 6.896, 7.764], [2.966, 10.616, 2.567], [6.937, 5.401, 7.179], [9.939, 10.539, 9.66], [8.775, 0.259, 3.285], [0.594, 8.556, 6.658], [0.552, 0.408, 3.906], [2.141, 4.987, 5.836], [3.11, 6.27, 2.88], [10.621, 2.713, 8.845], [0.186, 0.307, 6.435], [7.988, 0.709, 5.487], [3.906, 3.229, 5.245], [9.007, 4.213, 2.64], [8.965, 3.73, 7.239], [5.399, 6.742, 3.089], [6.422, 7.801, 0.321], [1.724, 8.35, 1.888], [7.947, 6.756, 2.819], [3.016, 4.619, 8.389], [6.935, 8.968, 3.657], [8.847, 5.835, 0.043], [4.239, 9.888, 7.238], [6.705, 4.839, 0.167], [10.306, 9.361, 2.336], [10.555, 6.983, 8.655], [3.814, 1.609, 7.857], [8.253, 1.41, 8.294], [6.647, 2.907, 6.436]], "Si": [[2.422, 3.695, 4.85], [10.194, 10.304, 3.599], [9.05, 2.835, 8.583], [6.78, 7.389, 3.681], [5.495, 9.335, 8.088], [5.981, 6.61, 6.635], [7.69, 4.196, 6.388], [2.951, 5.65, 7.067], [0.305, 9.74, 10.178], [5.467, 3.849, 0.526], [0.914, 7.824, 8.049], [5.613, 1.712, 2.352], [4.889, 8.05, 10.727], [3.116, 9.068, 2.267], [10.365, 9.695, 6.379], [3.941, 0.495, 6.695], [1.195, 0.95, 5.33], [0.181, 8.084, 1.711], [3.009, 4.865, 2.092]]}}, "run_times": ["melt and quench on the learned potential PET-MAD-S 1.6 (with VASP's single points, to correct its pressure), 6 runs (97 to 102 atoms): 2,807 to 11,111 s each on 4 vCPUs (AMD EPYC, Intel Xeon).", "r²SCAN+rVV10 relaxation in VASP, 6 runs (97 to 102 atoms): 293 to 377 s each on 16 vCPUs (AMD EPYC, Intel Xeon).", "r²SCAN response to a field in VASP, 4 runs (97 to 102 atoms): 1,174 to 1,611 s each on 16 vCPUs (AMD EPYC).", "r²SCAN response to a field in VASP (again, by damped steps, as the Born charges had missed their sum rule) (102 atoms): 1,101 s on 16 vCPUs (Intel Xeon).", "r²SCAN+rVV10 force constants in VASP, 4 runs (97 to 102 atoms): 395 to 648 s each on 16 vCPUs (AMD EPYC, Intel Xeon).", "r²SCAN+rVV10 elastic constants in VASP, 6 runs (97 to 102 atoms): 654 to 1,383 s each on 16 vCPUs (AMD EPYC, Intel Xeon).", "HSE06 levels in VASP, 4 runs (97 to 102 atoms): 77 to 162 s each on 16 vCPUs (AMD EPYC, Intel Xeon).", "r²SCAN optical spectrum in VASP, 4 runs (97 to 102 atoms): 360 to 574 s each on 16 vCPUs (AMD EPYC, Intel Xeon)."]}